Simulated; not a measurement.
{"material": "amorphous SiO₂/largely crystalline HfO₂ with an oxide layer of 75% B and 25% Li", "family": "dipole layers between amorphous silica and largely crystalline hafnia", "design": {"dopant": "Li", "codopant": "B", "share": 75}, "added_cations_1e14_per_cm2": {"B": 5.44, "Li": 1.81}, "method": "Learned potentials made this structure. NEP89 quenched the two films, and PET-MAD relaxed them, and then, with every mass set to 25 u, melted the middle of the stack at 5000 K, held it at 3200 K for 4.5 ps, cooled it to 1400 K in 9 ps and then to 100 K, and relaxed it. r²SCAN at 500 eV (PAW, Γ point, dipole correction) then relaxed it for up to 12 steps, towards 0.12 eV/Å. Atoms tagged 0 stayed where the potentials put them, and those tagged 2 moved as one body. The undoped stacks' and crystalline oxides' values were calculated beforehand in the DFT code, with the same PAW files. A threshold shift is the vacuum step of a blank, which is the same stack with a layer of HfO₂, less this stack's.", "check_against_measurements": "This method missed its check: for six elements, differences between mean shifts were 0.32 V off, where 0.25 was allowed and predicting no change gives 0.44. That supports a large change's direction, and not its size. The other quantities are unchecked. No measured shift was compared for B. No measured shift was compared for Li.", "limits": "There is no silicon channel, gate metal or fixed charge, and the layer was put at the interface by hand. The potentials have no explicit long-range electrostatics. PET-MAD's energies favour large dipoles more than r²SCAN's do, so it probably exaggerates differences between layers. The slab's free faces can set its gap. The melt's height is fixed by an assumed volume for each oxide, which the added thickness mostly repeats.", "note": "This is one small glass. Its step scatters from glass to glass by 0.6 to 1.2 V, depending on the layer, so only the mean of many is a prediction. A state's shares are as the DFT code divides it among the atoms, and another division would give other shares.", "zero_of_the_shifts": "The blank only adds HfO₂ to HfO₂, which should shift nothing, yet its vacuum step lies 0.26 ± 0.05 V from that of the stack with no layer, for an unknown cause. So the zero of these shifts is unsure by about that much, and those from the blank were mostly more negative than the measured ones.", "threshold_shift_of_all_cells_V": {"mean": -0.619, "standard_error": 0.096, "cells": 128, "mean_from_the_stack_with_no_layer": -0.355}, "r2SCAN": {"vacuum_step_hafnia_less_silica_eV": -1.204, "slab_gap_eV": 4.077, "highest_filled_state_shares": {"Si": 0.0, "O": 0.95, "Hf": 0.05, "B": 0.0, "Li": 0.0}, "lowest_empty_state_shares": {"Si": 0.0, "O": 0.38, "Hf": 0.62, "B": 0.0, "Li": 0.0}, "threshold_shift_V": -0.662, "largest_force_left_eV_per_angstrom": 0.091, "dopants": {"B": {"effective_coordination_number": 3.11, "oxygen_bond_angstrom": 1.382, "share_of_its_oxygens_on_Si": 0.47, "share_of_its_oxygens_on_Hf": 0.53}, "Li": {"effective_coordination_number": 3.35, "oxygen_bond_angstrom": 2.02, "share_of_its_oxygens_on_Si": 0.33, "share_of_its_oxygens_on_Hf": 0.67}}, "Si_O_Si_bridges": 41, "oxygens_on_one_Si": 15, "O_O_bonds": 0}, "structure_from_the_learned_potentials": {"cell_angstrom": [10.5, 10.5, 28.0], "elements": "Si O O O O Si O Si O O O O O O O O Si O O O O Si Si O Si Si Si Si O O O O O O O O O Si O O O Si Si O O O Si O Si Si Si Si O O Si O O O O O O O Si Si O O Si Si O Si O O O O O O O Hf O O O O O O Hf Hf Hf Hf Hf Hf Hf O O Hf Hf Hf Hf Hf Hf Hf Hf Hf Hf O O O O O Hf O O O Hf O O Hf O O O O O O O O O O O O O Hf O O Hf O O O O O Hf O O O O O O O O O O B B B O B O O O Li B Li O B", "tags": "000001100110010111111111100010001000000110111110011101001001010011111110221112121112121112222121111112212212211121221112221222122211222211122112111111111111111111", "positions_angstrom": [[9.438, 1.567, 7.227], [3.667, 6.087, 7.387], [10.252, 8.343, 5.607], [7.912, 2.169, 7.38], [0.241, 3.894, 8.509], [0.164, 9.929, 12.382], [5.36, 1.459, 16.059], [0.986, 3.529, 7.135], [6.335, 0.138, 7.142], [7.166, 5.274, 10.899], [5.642, 0.636, 11.37], [3.45, 8.221, 8.91], [4.907, 9.695, 5.25], [1.666, 2.165, 10.418], [9.073, 8.654, 8.106], [0.612, 5.468, 14.719], [0.25, 7.26, 11.546], [7.084, 2.735, 11.063], [0.768, 5.937, 10.629], [4.441, 9.073, 12.503], [0.637, 0.542, 13.467], [6.292, 6.577, 10.577], [7.959, 4.009, 11.482], [1.099, 8.568, 12.085], [10.238, 5.026, 9.619], [6.342, 1.71, 7.497], [2.511, 9.424, 8.32], [1.383, 8.343, 5.81], [8.216, 3.928, 13.086], [2.467, 2.821, 7.258], [5.47, 8.047, 7.19], [5.261, 2.635, 6.681], [6.943, 2.247, 14.336], [9.355, 0.16, 6.447], [1.267, 4.969, 6.461], [10.402, 2.577, 6.371], [9.43, 6.233, 8.847], [3.481, 10.419, 5.662], [10.253, 1.352, 8.621], [1.801, 10.3, 9.426], [5.212, 6.365, 9.388], [2.72, 5.62, 6.14], [4.624, 0.156, 12.529], [9.412, 4.121, 10.715], [5.852, 1.815, 9.011], [5.576, 6.876, 12.002], [2.89, 2.288, 11.481], [7.583, 8.795, 5.862], [6.082, 9.27, 6.326], [5.72, 2.038, 10.579], [5.666, 8.128, 13.041], [8.815, 7.651, 9.33], [2.229, 6.995, 5.376], [2.401, 3.315, 12.657], [9.071, 9.065, 6.518], [2.196, 9.582, 5.092], [4.291, 2.811, 10.83], [1.453, 8.596, 7.416], [3.56, 4.339, 5.474], [7.292, 7.652, 9.852], [3.37, 10.364, 7.302], [10.384, 0.306, 11.047], [4.518, 7.212, 8.199], [3.714, 2.834, 6.161], [6.99, 2.962, 17.418], [9.698, 8.034, 10.61], [3.194, 3.366, 14.135], [5.477, 2.234, 17.674], [4.679, 2.797, 14.033], [0.735, 0.943, 9.845], [3.203, 0.874, 12.224], [3.457, 1.497, 5.231], [0.303, 9.797, 20.882], [3.807, 2.023, 21.09], [1.969, 4.541, 17.134], [0.085, 2.965, 17.389], [9.059, 8.595, 19.076], [7.306, 0.551, 22.471], [4.525, 9.066, 17.022], [7.302, 9.796, 20.884], [5.458, 5.851, 19.139], [4.055, 6.137, 17.059], [8.999, 3.809, 19.267], [5.554, 6.957, 22.902], [7.156, 4.524, 18.805], [3.805, 0.549, 22.469], [8.872, 1.928, 16.809], [7.504, 9.975, 18.7], [2.453, 5.915, 15.821], [2.054, 8.388, 21.366], [9.055, 3.141, 21.386], [9.053, 4.515, 22.855], [2.056, 1.701, 22.906], [8.978, 7.371, 16.996], [5.555, 8.387, 21.366], [0.388, 9.893, 18.766], [2.049, 2.42, 17.173], [6.082, 9.886, 15.707], [5.602, 7.25, 17.707], [3.628, 4.805, 18.779], [3.799, 9.886, 18.702], [7.304, 5.807, 22.481], [3.804, 5.808, 22.48], [5.575, 8.66, 19.258], [9.054, 6.956, 22.901], [5.553, 9.762, 22.833], [5.539, 3.291, 19.267], [2.052, 4.515, 22.855], [5.556, 3.139, 21.387], [9.275, 0.677, 18.65], [10.174, 6.481, 12.857], [2.075, 0.552, 18.075], [0.304, 5.807, 22.479], [7.173, 8.563, 17.152], [3.802, 4.547, 20.901], [0.305, 0.551, 22.469], [5.369, 0.803, 18.547], [1.859, 7.761, 15.849], [1.467, 9.97, 15.333], [0.303, 4.549, 20.9], [5.554, 4.516, 22.855], [7.305, 4.549, 20.9], [2.1, 8.802, 19.242], [0.305, 2.026, 21.091], [9.057, 9.76, 22.834], [2.053, 6.957, 22.9], [5.28, 0.481, 14.008], [3.805, 7.271, 21.084], [0.303, 7.27, 21.083], [9.055, 8.386, 21.366], [7.364, 6.085, 17.456], [10.07, 5.901, 17.589], [2.056, 3.14, 21.386], [9.055, 1.699, 22.908], [7.304, 7.27, 21.083], [7.306, 2.025, 21.092], [2.289, 2.547, 15.201], [7.479, 0.446, 16.949], [0.489, 4.613, 18.808], [5.557, 1.7, 22.908], [2.056, 9.762, 22.835], [2.041, 5.836, 19.288], [0.102, 8.868, 16.991], [3.8, 9.796, 20.881], [9.325, 7.03, 15.069], [8.75, 3.382, 15.326], [3.306, 4.957, 14.368], [7.11, 8.765, 12.62], [4.035, 3.047, 17.437], [8.057, 9.296, 13.452], [0.553, 0.376, 14.828], [1.159, 8.864, 16.045], [10.167, 0.965, 15.648], [10.19, 6.371, 14.255], [9.333, 9.302, 12.986], [7.773, 9.759, 14.675], [5.576, 8.092, 14.655], [10.147, 4.446, 15.994], [5.577, 1.888, 14.622], [0.838, 4.619, 12.848], [2.083, 3.207, 19.248], [7.919, 3.194, 14.255]]}, "structure_after_r2SCAN": {"cell_angstrom": [10.5, 10.5, 28.0], "elements": "Si O O O O Si O Si O O O O O O O O Si O O O O Si Si O Si Si Si Si O O O O O O O O O Si O O O Si Si O O O Si O Si Si Si Si O O Si O O O O O O O Si Si O O Si Si O Si O O O O O O O Hf O O O O O O Hf Hf Hf Hf Hf Hf Hf O O Hf Hf Hf Hf Hf Hf Hf Hf Hf Hf O O O O O Hf O O O Hf O O Hf O O O O O O O O O O O O O Hf O O Hf O O O O O Hf O O O O O O O O O O B B B O B O O O Li B Li O B", "tags": "000001100110010111111111100010001000000110111110011101001001010011111110221112121112121112222121111112212212211121221112221222122211222211122112111111111111111111", "positions_angstrom": [[9.438, 1.567, 7.227], [3.667, 6.087, 7.387], [10.252, 8.343, 5.607], [7.912, 2.169, 7.38], [0.241, 3.894, 8.509], [0.201, 9.94, 12.324], [5.432, 1.551, 15.96], [0.986, 3.529, 7.135], [6.335, 0.138, 7.142], [7.197, 5.306, 10.852], [5.667, 0.658, 11.319], [3.45, 8.221, 8.91], [4.907, 9.695, 5.25], [1.678, 2.177, 10.389], [9.073, 8.654, 8.106], [0.728, 5.526, 14.619], [0.319, 7.288, 11.47], [7.105, 2.776, 11.045], [0.83, 5.963, 10.549], [4.487, 9.104, 12.471], [0.647, 0.596, 13.375], [6.308, 6.6, 10.558], [7.987, 4.052, 11.448], [1.165, 8.601, 12.005], [10.266, 5.044, 9.599], [6.342, 1.71, 7.497], [2.511, 9.424, 8.32], [1.383, 8.343, 5.81], [8.24, 4.016, 13.042], [2.467, 2.821, 7.258], [5.47, 8.047, 7.19], [5.261, 2.635, 6.681], [7.042, 2.293, 14.285], [9.355, 0.16, 6.447], [1.267, 4.969, 6.461], [10.402, 2.577, 6.371], [9.43, 6.233, 8.847], [3.481, 10.419, 5.662], [10.253, 1.352, 8.621], [1.813, 10.308, 9.424], [5.222, 6.372, 9.382], [2.72, 5.62, 6.14], [4.655, 0.186, 12.481], [9.447, 4.15, 10.704], [5.873, 1.825, 9.001], [5.606, 6.896, 11.986], [2.919, 2.317, 11.427], [7.583, 8.795, 5.862], [6.082, 9.27, 6.326], [5.75, 2.069, 10.556], [5.723, 8.166, 12.998], [8.822, 7.654, 9.321], [2.229, 6.995, 5.376], [2.467, 3.39, 12.571], [9.071, 9.065, 6.518], [2.196, 9.582, 5.092], [4.318, 2.838, 10.776], [1.453, 8.596, 7.416], [3.56, 4.339, 5.474], [7.3, 7.675, 9.836], [3.37, 10.364, 7.302], [10.37, 0.31, 11.002], [4.518, 7.212, 8.199], [3.714, 2.834, 6.161], [7.081, 3.06, 17.275], [9.732, 8.049, 10.572], [3.308, 3.45, 14.019], [5.572, 2.334, 17.557], [4.789, 2.867, 13.894], [0.744, 0.952, 9.828], [3.234, 0.91, 12.183], [3.457, 1.497, 5.231], [0.424, 9.871, 20.733], [3.928, 2.098, 20.941], [2.072, 4.632, 17.002], [0.216, 3.053, 17.267], [9.189, 8.664, 18.929], [7.427, 0.625, 22.322], [4.628, 9.144, 16.902], [7.423, 9.871, 20.735], [5.588, 5.935, 19.002], [4.166, 6.224, 16.928], [9.106, 3.858, 19.1], [5.675, 7.032, 22.753], [7.274, 4.61, 18.652], [3.926, 0.624, 22.32], [8.984, 2.023, 16.745], [7.625, 10.044, 18.576], [2.568, 5.999, 15.698], [2.175, 8.462, 21.218], [9.176, 3.216, 21.237], [9.174, 4.59, 22.706], [2.177, 1.775, 22.757], [9.095, 7.47, 16.876], [5.676, 8.462, 21.217], [0.518, 9.964, 18.619], [2.166, 2.5, 17.052], [6.163, 9.986, 15.624], [5.726, 7.319, 17.561], [3.74, 4.904, 18.642], [3.916, 9.968, 18.569], [7.425, 5.882, 22.332], [3.925, 5.882, 22.331], [5.693, 8.737, 19.118], [9.175, 7.031, 22.752], [5.674, 9.836, 22.684], [5.661, 3.368, 19.127], [2.173, 4.59, 22.706], [5.676, 3.214, 21.238], [9.4, 0.745, 18.544], [10.255, 6.489, 12.764], [2.19, 0.636, 17.948], [0.425, 5.881, 22.33], [7.292, 8.655, 17.035], [3.923, 4.622, 20.752], [0.426, 0.625, 22.32], [5.458, 0.896, 18.42], [1.983, 7.85, 15.673], [1.596, 10.082, 15.218], [0.424, 4.623, 20.751], [5.675, 4.59, 22.706], [7.426, 4.624, 20.751], [2.214, 8.879, 19.093], [0.426, 2.1, 20.942], [9.178, 9.834, 22.685], [2.174, 7.031, 22.751], [5.352, 0.542, 13.93], [3.926, 7.346, 20.936], [0.424, 7.345, 20.934], [9.176, 8.461, 21.218], [7.488, 6.172, 17.325], [10.174, 5.996, 17.466], [2.177, 3.214, 21.237], [9.176, 1.774, 22.759], [7.425, 7.345, 20.934], [7.427, 2.1, 20.943], [2.406, 2.63, 15.083], [7.577, 0.55, 16.859], [0.608, 4.705, 18.666], [5.678, 1.774, 22.76], [2.176, 9.837, 22.686], [2.162, 5.934, 19.144], [0.226, 8.942, 16.836], [3.921, 9.87, 20.732], [9.436, 7.093, 14.959], [8.855, 3.458, 15.242], [3.439, 5.036, 14.261], [7.164, 8.795, 12.555], [4.142, 3.159, 17.31], [8.121, 9.314, 13.384], [0.636, 0.459, 14.739], [1.284, 8.95, 15.898], [10.274, 1.043, 15.587], [10.295, 6.418, 14.159], [9.407, 9.268, 12.948], [7.844, 9.818, 14.591], [5.668, 8.144, 14.609], [10.255, 4.521, 15.878], [5.664, 1.956, 14.527], [0.911, 4.676, 12.74], [2.202, 3.3, 19.105], [7.998, 3.26, 14.195]]}, "run_times": ["melt and quench of 2 cells with the learned potential PET-MAD, 64 runs (162 atoms): 2,270 to 5,914 s each on 4 vCPUs (AMD EPYC, Intel Xeon).", "r²SCAN relaxation, 128 runs (162 atoms): 100 to 643 s each on 16 vCPUs (AMD EPYC, Intel Xeon).", "HSE06 single point, 4 runs (162 atoms): 391 to 588 s each on 16 vCPUs (AMD EPYC)."]}